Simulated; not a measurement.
{"formula": "Cd6RhO8", "space_group": "Fm-3m", "property": "band gap", "method": {"name": "HSE06, without phonons or spin–orbit coupling", "program": "dft", "known_error": "In our one test on a magnet of a 4d or 5d metal HSE06's gap was about 2 eV wider than the measured one, and in 44 magnetic insulators of 3d metals it missed by 0.7 eV on average."}, "notes": ["The least direct gap is taken within one spin.", "An atomic sphere holds only a third to three quarters of a 4d or 5d ion's spin.", "The remaining notes are on the crystal's structure and ground state.", "Without a U, r²SCAN can turn an insulating oxide or halide with moments into a metal.", "r²SCAN can give a metal moments that are too large, or that the real one lacks, and can choose the wrong order."], "caution": "Some of these results are doubtful; see the notes after them.", "structure": {"cell": {"a": 9.31}, "sites": [["Cd", "24d", 0, 0.25, 0.25], ["Rh", "4a", 0, 0, 0], ["O", "8c", 0.25, 0.25, 0.25], ["O", "24e", 0.2165, 0, 0]], "relaxed_in": "r²SCAN", "starting_structure": "a calculated one from the Open Quantum Materials Database"}, "values": {"band_gap_eV": 0.94, "gap_type": "indirect", "valence_top_at": "Γ", "conduction_bottom_at": "X", "least_direct_gap_eV": 1.18, "least_direct_gap_at": "Γ", "sizes_of_the_largest_moments_within_atomic_spheres_μB": {"Rh": 0.64}}, "ground_state": {"method": "r²SCAN", "program": "dft", "energy_above_hull_meV_per_atom": 30, "band_gap_eV": 0.0, "magnetic_order": "ferromagnetic"}, "notes_on_the_results": {"notes": ["Both edges belong to the minority spin.", "HSE06 can hold up moments and open a false gap in a compound of a 4d or 5d metal that is really a metal, as many ruthenates and molybdates are.", "The structure was relaxed as a metal's, since r²SCAN leaves it no gap.", "The remaining notes are on the crystal's structure and ground state.", "A distortion to a lower symmetry shifts atoms by up to 0.03 Å, which is averaged out in the structure that is given.", "The ground state leaves out spin–orbit coupling, which is strong on Rh, and can change or remove the moments, and with them the order and any gap."]}, "run_times": {"this_property": ["HSE06 single point with band energies, 3 runs (15 atoms, 75 k-points, spin-polarised): from 41 s to 48 s (both of those: bands at 8 k-points) on 16 vCPUs, summing to 2.3 min.", "PBEsol+U single point, 5 runs (15 atoms, 16 k-points, spin-polarised): 4 to 20 s each on 4 vCPUs, summing to 54 s.", "PBEsol+U search for the lowest filling of the orbitals (15 atoms, 16 k-points, spin-polarised, light settings): 1.9 min on 4 vCPUs (Intel Xeon Platinum 8488C).", "Together these used 48 vCPU-minutes."]}}